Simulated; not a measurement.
{"formula": "SrTiRhP2", "space_group": "I-4m2", "property": "orbital make-up of the electronic states", "method": {"name": "r²SCAN, with Löwdin's projections of the states", "program": "our DFT code", "known_error": "In our tests on 61 crystals, our DFT code and VASP agreed within 0.05 eV on a centre and 1 point on a share nine times in ten, but another choice of orbitals often changes a share by 10 to 60% of itself, and typically moves a centre by 0.1 eV, or by 0.3 for an early metal's d and 0.7 for a metal's p."}, "notes": ["Our DFT code projects the states on free atoms' orbitals, made orthogonal by Löwdin's method, and our own script averages over energy, so counts and shares are approximate.", "A shell's centre is the mean energy of the middle 80% of its filled states, over all its element's atoms, and its marks are the means around their 10% and 90% points. Its count includes its share of the bonds, so a formally empty shell has one too.", "Energies are from the Fermi level, and states are counted down to −12 eV, or −17 for Ti 3d and P 3p. A shell may have gaps between its marks, so its centre is a mean and needn't be a level. Weight in a distant band can pull a mark far out, and the centre too.", "Densities of states are of both spins, and are converged to about 5%, except beside narrow peaks and in dips. Those at the Fermi level are averaged over about 0.1 eV, so beside a steep edge they take in its tail.", "The rest of the states lies in shells that aren't named, such as most elements' outer s, or in no orbital, as between the atoms. Most metals' empty p shells aren't projected on, so their neighbours' counts and shares take in part of that weight.", "The empty d shell of Sr is projected on for the shares, and not for the counts.", "The d shell of Sr is wide enough to take in part of the neighbours' states, so its weight at the Fermi level can be too high."], "values": {"filled_shells": {"Ti 3d": {"electrons_per_atom": 3.0, "centre_eV": -2.32, "lower_mark_eV": -6.2, "upper_mark_eV": -0.4}, "Rh 4d": {"electrons_per_atom": 8.4, "centre_eV": -3.01, "lower_mark_eV": -5.0, "upper_mark_eV": -0.8}, "P 3p": {"electrons_per_atom": 4.1, "centre_eV": -3.59, "lower_mark_eV": -5.2, "upper_mark_eV": -1.1}}, "states_at_the_fermi_level_per_eV_per_atom": 0.4, "mean_states_per_eV_per_atom_in_ranges_from_the_fermi_level": {"−1.5 to 0 eV": 0.53, "−0.3 to 0 eV": 0.48, "0 to 0.3 eV": 0.35, "0 to 1.5 eV": 0.62}, "shares_at_the_fermi_level_percent": {"Rh 4d": 39, "Ti 3d": 31, "P 3p": 20, "Sr 4d": 5, "the rest": 5}, "states_at_the_fermi_level_per_eV_per_atom_of_its_element": {"Sr 4d": 0.091, "Ti 3d": 0.63, "Rh 4d": 0.79, "P 3p": 0.2}}, "structure": {"cell": {"a": 3.938, "c": 12.524}, "sites": [["Sr", "2a", 0, 0, 0], ["Ti", "2c", 0, 0.5, 0.25], ["Rh", "2d", 0, 0.5, 0.75], ["P", "4e", 0, 0, 0.3629]], "relaxed_in": "r²SCAN", "starting_structure": "a calculated one from the Alexandria database"}, "ground_state": {"method": "r²SCAN", "program": "our DFT code", "energy_above_hull_meV_per_atom": 69, "magnetic_order": "none"}, "notes_on_the_results": {"notes": ["Within 1.5 eV of the Fermi level the density of states, per eV and atom and averaged over about 0.1 eV, is highest (1.60) at +0.90 eV. It stays above half of that from +0.73 to +1.08 eV. Within 1.5 eV of the Fermi level it is lowest (0.25) at +0.45 eV."]}, "run_times": {"this_property": ["Our DFT code, r²SCAN single point with density of states, 2 runs (5 atoms, 10×10×10 k-mesh, 18×18×18 k-mesh for the density of states): 21 to 24 s each on 16 vCPUs (AMD EPYC).", "Of these, the runs added for the analysis of the shells (methods run: r²SCAN) used 6.4 vCPU-minutes.", "Of these, the runs added for the analysis of the Fermi level (methods run: r²SCAN) used 5.6 vCPU-minutes.", "A calculation may also rest on runs that weren't added for it."]}}